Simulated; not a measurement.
{"formula": "Ni6IrZn5", "space_group": "Immm", "property": "optical response and colour of a metal", "method": {"name": "r²SCAN", "program": "dft", "known_error": "In our tests on 21 metals, its reflectance near 633 nm missed the measured one by 4 percentage points in the median, but by 19 to 28 in copper, TiN and AuAl₂, and in an earlier test by 38 in VN."}, "notes": ["The spectrum is that of independent particles, without local fields or spin–orbit coupling. The free electrons' damping isn't calculated, but taken as 0.1 eV. The transitions between bands are smeared by 0.1 eV, and their lifetimes, which would smooth peaks and dips, are left out.", "A reflectance is a flat surface's at normal incidence, and the colour is that of its mirror reflection in daylight. They and ε are means over polarisations. The film is free-standing and has that mean ε, and the sunlight is AM1.5G. The sphere is far smaller than the wavelength, and a value for a range is a mean over photon energy.", "The lowest plasmon is taken as the first energy at which ε₁ rises through zero with an ε₂ under 2, or under 5 if that zero is sharp. The strongest peak of energy loss can lie far higher. Over 8 eV ε₁ often grazes zero, so the plasmon can be many eV wide, and another zero could have counted. Its energy hasn't been tested against measurement."], "values": {"unscreened_plasma_energy_of_free_electrons_eV": 3.28, "least_unscreened_plasma_energy_over_polarisations_eV": 3.06, "polarisation_of_plasmon_and_onset": "along a", "lowest_plasmon_eV": 13.3, "interband_onset_eV": null, "reflectance_percent": {"450 nm": 53, "550 nm": 64, "633 nm": 68, "650 nm": 68}, "permittivity_at_633_nm": {"ε1": -13, "ε2": 21}, "interband_ε2": {"0.5 eV": 83, "0.75 eV": 63, "1 eV": 65, "1.25 eV": 54, "1.5 eV": 36, "2 eV": 20, "3 eV": 10, "5 eV": 8.7}, "plasmonic_quality_−ε1/ε2_at_633_nm": 0.59, "colour_CIELAB": {"L*": 84, "a*": 0, "b*": 9, "C*": 9}, "sunlight_absorbed_by_an_opaque_piece_percent": 34, "daylight_through_a_10_nm_film_percent": 25, "width_of_hyperbolic_range_eV": 0.0, "absorption_of_a_small_sphere_in_water_um2_per_um3": {"400 to 700 nm": 19, "700 to 1350 nm": 3.3}, "mean_interband_ε2_from_800_to_2500_nm": 58}, "structure": {"cell": {"a": 3.757, "b": 6.767, "c": 11.102}, "sites": [["Ni", "4g", 0, 0.2583, 0], ["Ni", "8l", 0, 0.2429, 0.3329], ["Ir", "2b", 0, 0.5, 0.5], ["Zn", "2c", 0.5, 0.5, 0], ["Zn", "4i", 0, 0, 0.1624], ["Zn", "4j", 0.5, 0, 0.3306]], "relaxed_in": "r²SCAN", "starting_structure": "a calculated one from the Alexandria database"}, "ground_state": {"method": "r²SCAN", "program": "dft", "energy_above_hull_meV_per_atom": 40, "magnetic_order": "none"}, "notes_on_the_results": {"notes": ["The free electrons' plasma energy is 3.28 eV (3.6 along a, 3.1 along b and 3.1 along c). The plasmon is given for light polarised along a, where the crystal conducts best. That polarisation's ε₁ first rises through zero at 4.65 eV, but with an ε₂ of 7.6 that is too damped to count as a plasmon. The lowest zero that is sharp, or has little loss, is the plasmon at 13.30 eV.", "For light polarised along a, the ε₂ of the transitions between bands is already over 1 at 0.3 eV, the lowest energy that is looked at, so no onset is given. A clear window, in which it stays under 1 just above the plasmon, is looked for only where the plasmon lies under 5 eV.", "At 633 nm, depending on the polarisation, it reflects 65% along a, 71% along b and 66% along c, a contrast of 6 points.", "The absorption of a small sphere of it in water has no strong, clear peak between 0.5 and 5 eV, but rises to 58 μm² per μm³ by 5 eV. The sphere's plasmon needs ε₁ near −3.5 and a small ε₂.", "From 0.64 eV to 1.14 eV, ε₁ is negative for one polarisation and positive for another, and that is the widest of several such stretches. But to count as hyperbolic it has to be larger in size than ε₂ in both, and no such range is 0.05 eV wide. Within that stretch it comes nearest at 1.01 eV, where ε is −8.3 + 65i along a, 5.9 + 75i along b and 6.8 + 57i along c."]}, "run_times": {"this_property": ["r²SCAN single point with independent-particle optics (12 atoms, 432 k-points, 216-point k-mesh for the optics, 175 bands, k·p interpolation between the k-points): 2.4 min on 4 vCPUs (AMD EPYC)."]}}